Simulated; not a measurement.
{"formula": "LaCo6Ga6", "space_group": "Immm", "property": "electric field gradients and quadrupole couplings", "method": {"name": "r²SCAN", "program": "dft", "known_error": "In our tests on 74 crystals, none a known magnet or with a U, 83 quadrupole couplings lay typically 10% from the measured ones, but small ones can be far off, and in four salts with nearly degenerate d orbitals Fe's Mössbauer splittings were mostly 1.6 to 3 times too large."}, "notes": ["The gradients are for atoms at rest. Vzz is the tensor's principal value of largest size. A coupling is the size of eQVzz/h, for the isotope's tabulated quadrupole moment Q (Stone, IAEA, INDC(NDS)-0833, 2021). A site's number counts its element's sites in the structure's order.", "The gradients are those of the magnetic state, whose order, uneven filling of the orbitals or slight distortion can give a site a gradient or an asymmetry that the structure's symmetry forbids. Where it makes a site's atoms differ, the largest is given. An NQR line leaves out the hyperfine field of that order, which would split it.", "The remaining notes are on the crystal's structure and ground state.", "r²SCAN puts the magnetic metals Cr, Fe and Co too low in energy beside many of their compounds, so one that has been made can seem unstable, most of all where that element is among its competing phases.", "r²SCAN can give a metal moments that are too large, or that the real one lacks, and can choose the wrong order."], "caution": "Some of these results are doubtful; see the notes after them.", "structure": {"cell": {"a": 4.977, "b": 8.683, "c": 8.653}, "sites": [["La", "2a", 0, 0, 0], ["Co", "4j", 0.5, 0, 0.2421], ["Co", "8k", 0.25, 0.25, 0.25], ["Ga", "4g", 0, 0.3513, 0], ["Ga", "4h", 0, 0.2923, 0.5], ["Ga", "4i", 0, 0, 0.3468]], "relaxed_in": "r²SCAN", "starting_structure": "a guess, made by putting other elements into another crystal's structure, and relaxing or resizing it with learned potentials"}, "values": {"sites": {"La": {"Vzz_1e21_V_per_m2": -6.83, "asymmetry": 0.75, "isotope": "139La", "quadrupole_coupling_size_MHz": 34.0, "highest_NQR_line_MHz": 6.85}, "Co1": {"Vzz_1e21_V_per_m2": -2.51, "asymmetry": 0.21, "isotope": "59Co", "quadrupole_coupling_size_MHz": 25.5, "highest_NQR_line_MHz": 5.45}, "Co2": {"Vzz_1e21_V_per_m2": -2.7, "asymmetry": 0.73, "isotope": "59Co", "quadrupole_coupling_size_MHz": 27.4, "highest_NQR_line_MHz": 5.54}, "Ga1": {"Vzz_1e21_V_per_m2": 8.97, "asymmetry": 0.75, "Vzz_axis": "along a", "isotope": "69Ga", "quadrupole_coupling_size_MHz": 37.1, "highest_NQR_line_MHz": 20.2}, "Ga2": {"Vzz_1e21_V_per_m2": -9.04, "asymmetry": 0.83, "Vzz_axis": "along c", "isotope": "69Ga", "quadrupole_coupling_size_MHz": 37.4, "highest_NQR_line_MHz": 20.7}, "Ga3": {"Vzz_1e21_V_per_m2": -2.48, "asymmetry": 0.93, "Vzz_axis": "along c (towards a neighbouring Ga)", "isotope": "69Ga", "quadrupole_coupling_size_MHz": 10.2, "highest_NQR_line_MHz": 5.81}}}, "ground_state": {"method": "r²SCAN", "program": "dft", "energy_above_hull_meV_per_atom": 34, "magnetic_order": "ferromagnetic"}, "notes_on_the_results": {"notes": ["By Löwdin's projections, Ga1's p orbital along the axis of Vzz holds 0.63 electrons, and the two across it 0.88 each on average; Ga2's p orbital along the axis of Vzz holds 1.00 electrons, and the two across it 0.73 each on average; Ga3's p orbital along the axis of Vzz holds 0.81 electrons, and the two across it 0.80 each on average. These counts move charge from anions to cations, so they compare only between sites with like neighbours, and to about 0.03 electron. In our tests such counts followed large changes of a gradient, but not always those of about 10%.", "At La, Co1 and Co2, a coarser mesh of k-points may change the gradient by up to a quarter, or by 0.04 × 10²¹ V/m² where it is small.", "Where the asymmetry is near 1, Vzz's sign and axis say little."]}, "run_times": {"this_property": ["r²SCAN single point with electric field gradients, 2 runs (13 atoms, spin-polarised): 70 s (500 k-points) and 3.2 min (1,215 k-points) on 16 vCPUs (Intel Xeon).", "r²SCAN single point (13 atoms, 500 k-points, spin-polarised): 66 s on 16 vCPUs (Intel Xeon).", "Together these used 88 vCPU-minutes."]}}